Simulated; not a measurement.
{"property": "capture of carriers at a defect's level", "host": "β-Si₃N₄", "formula": "Si3N4", "space_group": "P6_3/m", "defect": "Ge on a site of Si next to Ti on a site of Si", "symbol": "Ge_Si–Ti_Si", "level": "(-1/-2)", "series": ["Capture at the levels of Ge_Si–Ti_Si in β-Si₃N₄", "Capture at the (-1/-2) level of Ge_Si in β-Si₃N₄, alone and with a neighbouring defect", "Capture at the (-1/-2) level of Ti_Si in β-Si₃N₄, alone and with a neighbouring defect"], "method": "Every value is calculated by DFT, and not measured, in our plane-wave PAW DFT code. Each is under its method's name: the screened hybrid HSE06; DD-r²SCAN, which is r²SCAN with a share of 1/ε∞ = 0.248 of unscreened exact exchange; the middle-range hybrid HISS; or plain r²SCAN, whose gap is too narrow. The cell has 168 sites, on r²SCAN's lattice, with one mean-value k-point and smooth cutoffs centred on 480 eV (HSE06 and HISS) and 510 eV (DD-r²SCAN and r²SCAN). Each charge's start came from a search of many sites, shapes and spins in r²SCAN and HSE06, on an earlier build. HSE06 relaxed those starts. To find two states that a downhill path joins, one charge's structure is then given the other charge and relaxed. Each method relaxed both states at those spins, and followed each along the line through the minima, with closed shells kept unpolarised. Lower electronic states were searched for at both minima's structures, and not at the other points. The points take a looser SCF tolerance than the default, which moved a test's energy by under 0.2 meV. Where the carrier leaves its orbital on the defect, the difference of the two curves is extended as a straight line. Levels have Kumagai and Oba's correction (Phys. Rev. B 89, 195205), and count from that method's own band edges. The ions beyond the cell are added, as a second vibration that a point charge displaces, to the relaxation energies, Huang–Rhys factors, light, barriers and cross-sections. Cross-sections follow Alkauskas, Yan and Van de Walle (Phys. Rev. B 90, 075202), on each method's anharmonic curves. All take HSE06's electron–phonon coupling with the bands within 26 meV of the edge, uncorrected for the cell's charge, and a point charge's Sommerfeld factor at HSE06's harmonic mean mass. That analysis is by our own code. There is no spin–orbit coupling, dispersion term, vibrational entropy or narrowing of the gap by vibrations.", "lab_check": {"result": "This kind missed most of the marks that were set before it was compared with measurements. Only its levels passed. The figures are HSE06's, mostly for Si, Ge and GaN, and no gate oxide or silicon nitride was checked.", "levels": "Passed in HSE06 and DD-r²SCAN, and missed in the other two. 55 of 57 were found, and missed by 0.13 eV on average (10% of the gap), and by up to 0.67. DD-r²SCAN's missed by 0.13, HISS's by 0.18 and r²SCAN's by 0.28. Differences within a host missed by 0.14 eV, which is 90% of their mean size, though those over 0.2 eV had the right sign in 93% of pairs. The only three in oxides (Ga₂O₃ and ZnO) were all about 0.4 eV too shallow (34 to 71% of their depth). HSE06's gaps of GaN and AlN are 8% too narrow, and the other hybrids' 5 to 16% too wide. Oxides' gaps may be further off.", "relaxation_energies": "Missed. 20 were too large by 0.17 eV on average (53% of the measured mean), as an offset and not a factor, and the other hybrids' were larger still. In GaN about 0.07 eV of that comes from how the measured ones are defined. Changes within a host were good to 28%, and those over 0.1 eV had the right sign in 96% of pairs. Ten phonon energies were 37% too low, largely as they leave out the ions beyond the cell.", "light": "Missed. All 16 energies were too low, by 0.45 eV on average (17%; DD-r²SCAN's missed by 12% and HISS's by 11%) and by up to 1.3 in ZnO, though changes over 0.2 eV within a host all had the right sign. Ten widths in GaN were within 11% on average, but their order was unreliable.", "cross_sections": "Missed badly. 30 of 44 got a value. The 16 that release under three times their relaxation energy were off by a median factor of 10, and by up to 10⁵. The other 14 were off by a median factor of about 6,000, and by up to 10¹⁰ or more, nearly all too low, as were all 7 at attractive centres.", "barriers": "Missed. The cross-sections' own had a value for only 11, which missed by 0.02 eV on average, or as much as their size. Of the 16 classical barriers on the curves, 8 were under 0.1 eV, and the rest were 0.12 to 2.3 eV. So a high barrier or a small cross-section here doesn't show that the real capture is slow."}, "known_error": "A random sample, of 69 levels of 25 defects, was repeated in HSE06 in a cell about twice as large, at one k-point. In gaps over 2 eV the levels moved by 0.3% of the gap on average, the relaxation energies by 1.5% of their mean and the barriers by 5% of theirs. In narrower gaps those were 1.3%, 7% and 27%, the last mostly in a few cases. Cross-sections typically moved under twofold, but at worst by over 10⁵ (in Ge). By the later, fuller set of those repeats, about one in nine distances between the minima, and one in seven Huang–Rhys factors, moved by 10% or more. Searching 26 crossings in all coordinates changed their barriers by about 20% of their mean, and lowered 5 by over 0.1 eV. In a small cell, VASP's HSE06 repeated 172 sums of the two relaxation energies to 0.3% of their mean in the wider gaps, and to 0.5% in the narrower. In one more it ended in another electronic state, and was 55% higher. A barrier that rests on an extended curve is rough. Searching 61 defects again, with three times the random moves, found a lower state at 7 of their 183 stable charges (4%).", "definitions": "Q is the mass-weighted distance along the straight line from the higher charge's minimum (x = 0) to the lower's (x = 1). A charge's relaxation energy is its energy at the other's structure above its own minimum. Its phonon energy is from the cell's curvature along Q about that minimum, and its Huang–Rhys factor counts the phonons in its relaxation. A barrier on the curves is the least classical energy at which the two states meet, with the carrier at its band's edge. Tunnelling or a crossing off the line can make a real activation energy far lower, and a repulsive centre's field adds to it. Marcus's is (released − λ)²/4λ, for the mean relaxation energy λ, where the two are within twofold. A capture is inverted if it releases more than the final charge's relaxation energy. Light's energies are vertical ones, between the level and that band's edge. They're given where they lie in the gap and both charges keep the carrier on the defect, and don't show that it glows. A width is at half height, for a Gaussian. It takes one vibration along the line for all those in the cell, and so is narrower than they would give wherever soft and stiff ones both take part. A cross-section is for direct capture by many phonons alone, into one final structure, and is the coefficient over √(3kT/m), with the density-of-states mass. It leaves out capture through excited or hydrogen-like states, other vibrations, Auger capture and light, so a real one can be far larger. The carrier is taken to be in its band, though many oxides trap holes by themselves. A host's atom between the sites, with an empty site beside it, has sometimes just swung aside by about 1 Å, with its bonds whole. A small v is a vacancy.", "notes_with_values_in_HSE06_unless_they_name_another_method": ["Some of these results are doubtful; see the notes after them."], "band_gap_eV": {"HSE06": 5.77, "DD-r²SCAN": 6.95, "HISS": 6.62, "r²SCAN": 4.99}, "level_above_valence_band_eV": {"HSE06": 5.32, "DD-r²SCAN": 5.85, "HISS": 5.85, "r²SCAN": 4.66}, "distance_between_the_minima_u½Å": {"HSE06": 1.66, "DD-r²SCAN": 1.58, "HISS": 1.6, "r²SCAN": 1.56}, "longest_move_of_an_atom_Å": {"HSE06": 0.17, "DD-r²SCAN": 0.16, "HISS": 0.17, "r²SCAN": 0.16}, "part_of_each_relaxation_energy_from_ions_beyond_the_cell_eV": 0.21, "states": [{"charge": -1, "net_spin_μB": 1, "structure_in_HSE06": "One Ge lies on a 4-fold site of Si, with 4 N at 1.78 to 1.83 Å. One Ti lies on a 4-fold site of Si, with 4 N at 1.93 to 1.98 Å. Those two atoms are 3.23 Å apart.", "relaxation_energy_eV": {"HSE06": 0.75, "DD-r²SCAN": 0.79, "HISS": 0.82, "r²SCAN": 0.68}, "phonon_energy_meV": {"HSE06": 40, "DD-r²SCAN": 44, "HISS": 45, "r²SCAN": 40}, "Huang_Rhys_factor": {"HSE06": 15.0, "DD-r²SCAN": 15.0, "HISS": 15.0, "r²SCAN": 13.0}}, {"charge": -2, "net_spin_μB": 2, "structure_in_HSE06": "One Ge lies on a 4-fold site of Si, with 4 N at 1.77 to 1.85 Å. One Ti lies 0.41 Å from a 4-fold site of Si, with 5 N at 1.96 to 2.60 Å. Those two atoms are 3.33 Å apart.", "relaxation_energy_eV": {"HSE06": 0.71, "DD-r²SCAN": 0.77, "HISS": 0.8, "r²SCAN": 0.63}, "phonon_energy_meV": {"HSE06": 41, "DD-r²SCAN": 44, "HISS": 44, "r²SCAN": 40}, "Huang_Rhys_factor": {"HSE06": 14.0, "DD-r²SCAN": 14.0, "HISS": 15.0, "r²SCAN": 12.0}}], "electron_capture": {"reaction": "Ge_Si–Ti_Si(-1) + e⁻ → Ge_Si–Ti_Si(-2)", "centre": "repulsive", "energy_released_eV": {"HSE06": 0.45, "DD-r²SCAN": 1.1, "HISS": 0.78, "r²SCAN": 0.33}, "barrier_on_the_curves_eV": {"HSE06": 0.03, "DD-r²SCAN": 0.04, "HISS": 0.0, "r²SCAN": 0.04}, "Marcus's_barrier_eV": {"HSE06": 0.03, "DD-r²SCAN": 0.03, "HISS": 0.0, "r²SCAN": 0.04}, "emitted_light_eV": {"DD-r²SCAN": 0.33}, "absorbed_light_that_frees_the_carrier_eV": {"HSE06": 1.2, "DD-r²SCAN": 1.89, "HISS": 1.6, "r²SCAN": 1.01}, "direct_multiphonon_cross_section_at_300_K_cm²": {"HSE06": 7.2e-19, "DD-r²SCAN": 7e-19, "HISS": 1.4e-18, "r²SCAN": 4.4e-19}, "its_range_among_the_hybrids_in_decades": 0.3, "in_HSE06": {"coupling_eV_per_u½Å": 0.012, "coupling_taken_at": "Ge_Si–Ti_Si(-2)", "Sommerfeld_factor_at_300_K": 0.0019, "coefficient_at_300_K_cm³_per_s": 1e-11, "cross_section_cm²": {"150 K": 1.1e-19, "450 K": 1.6e-18}, "its_activation_energy_near_300_K_eV": 0.06}}, "hole_capture": {"reaction": "Ge_Si–Ti_Si(-2) + h⁺ → Ge_Si–Ti_Si(-1)", "centre": "attractive", "energy_released_eV": {"HSE06": 5.32, "DD-r²SCAN": 5.85, "HISS": 5.85, "r²SCAN": 4.66}, "barrier_on_the_curves_eV": {"HSE06": "over 2.5", "DD-r²SCAN": "over 2.5", "HISS": "over 2.5", "r²SCAN": "over 2.5"}, "Marcus's_barrier_eV": {"HSE06": "over 2.5", "DD-r²SCAN": "over 2.5", "HISS": "over 2.5", "r²SCAN": "over 2.5"}, "emitted_light_eV": {"HSE06": 4.57, "DD-r²SCAN": 5.06, "HISS": 5.03, "r²SCAN": 3.98}, "its_width_at_0_K_eV": {"HSE06": 0.52, "DD-r²SCAN": 0.54, "HISS": 0.55, "r²SCAN": 0.51}, "absorbed_light_that_frees_the_carrier_eV": {"DD-r²SCAN": 6.62}, "doubts_on_the_cross_section": "In HSE06 the capture releases over three times its relaxation energy, where one vibration gives far too little, and other routes usually take over. An attractive centre often captures much faster through its hydrogen-like states.", "direct_multiphonon_cross_section_at_300_K_cm²": {"HSE06": "under 1e-24", "DD-r²SCAN": "under 1e-24", "HISS": "under 1e-24", "r²SCAN": "under 1e-24"}, "in_HSE06": {"coupling_eV_per_u½Å": 0.006, "coupling_taken_at": "Ge_Si–Ti_Si(-1)", "Sommerfeld_factor_at_300_K": 41.0}}, "agreement_between_methods": {"the_level_lies": {"in the gap's upper half": "HSE06, DD-r²SCAN, HISS and r²SCAN"}, "the_lower_barrier_on_the_curves_is": {"the electron's": "HSE06, DD-r²SCAN, HISS and r²SCAN"}, "the_electron's_capture_is": {"not inverted": "HSE06, HISS and r²SCAN", "inverted": "DD-r²SCAN"}, "the_hole's_capture_is": {"inverted": "HSE06, DD-r²SCAN, HISS and r²SCAN"}, "range_of_λ_among_the_hybrids_as_percent_of_its_mean": 10}, "atoms_in_HSE06": {"orbital_that_takes_the_carrier": "By Löwdin's projections at x = 0.5 and one k-point, which can make like atoms differ, it has 80% on Ti1 (mostly d), and 1% on the half of the atoms that is furthest from the defect.", "bonds_and_near_distances_that_change_most_Å_from_-1_to_-2": ["N8–Ti1 2.795 → 2.605", "N1–Ti1 1.979 → 2.094", "N6–Ti1 1.932 → 2.010", "N5–Ti1 1.927 → 2.002", "Si1–N5 1.674 → 1.640", "N5–Si2 1.663 → 1.631"], "columns": "atom | place at x = 0, in Å from the defect's middle | move to x = 1, in Å | moments at x = 0 and 1, in μB | Bader charges likewise", "nearest_atoms": ["Ge1 | 0.15 -1.44 0.72 | 0.00 0.04 -0.03 | 0.00 0.01 | 2.25 2.23", "Ti1 | -0.15 1.44 -0.72 | 0.05 0.17 -0.01 | 0.79 1.37 | 1.89 1.58", "N1 | 0.08 -0.53 -0.80 | 0.04 0.05 -0.01 | 0.02 0.03 | -1.98 -1.99", "N2 | 1.59 -2.56 0.76 | -0.01 0.00 0.01 | 0.00 0.00 | -2.18 -2.19", "N3 | -1.31 -2.55 0.75 | 0.01 0.01 0.00 | 0.00 0.00 | -2.19 -2.20", "N4 | 0.12 -0.48 2.29 | 0.03 -0.01 0.01 | 0.00 0.00 | -2.17 -2.18", "N5 | -0.99 1.75 -2.43 | -0.07 -0.05 -0.06 | 0.02 0.06 | -2.25 -2.35", "N6 | -0.99 1.73 0.99 | -0.06 -0.05 0.05 | 0.02 0.06 | -2.25 -2.35", "N7 | 1.71 1.97 -0.71 | 0.11 0.02 0.01 | 0.02 0.03 | -2.23 -2.31", "N8 | 0.12 4.22 -0.71 | 0.00 -0.02 0.00 | 0.00 0.02 | -2.39 -2.41", "Si1 | -2.53 2.38 -2.22 | 0.00 -0.01 0.01 | 0.02 0.06 | 3.19 3.18", "Si2 | -0.09 1.20 -3.71 | -0.02 -0.02 0.00 | 0.01 0.02 | 3.20 3.19"]}, "curves_in_HSE06": {"columns": "x | Q in u½Å | the cell's energy in eV above its own minimum, of Ge_Si–Ti_Si(-1) | of Ge_Si–Ti_Si(-2). Brackets mark a point that the curve leaves out, as one charge's electrons are changing their state there or before it, and a dash one that wasn't obtained.", "points": ["-2.18 | -3.63 | 2.613 | –", "-1.61 | -2.68 | 1.407 | –", "-1.06 | -1.76 | 0.601 | (1.826)", "-0.51 | -0.85 | 0.139 | 1.104", "0.00 | 0.00 | 0.000 | 0.507", "0.25 | 0.42 | 0.033 | 0.291", "0.50 | 0.83 | 0.134 | 0.131", "0.75 | 1.25 | 0.303 | 0.033", "1.00 | 1.66 | 0.540 | 0.000", "1.51 | 2.51 | 1.240 | 0.147", "2.03 | 3.37 | 2.240 | 0.607", "2.56 | 4.25 | 3.540 | 1.404", "3.10 | 5.16 | 5.197 | 2.603"]}, "host_crystal": {"primitive_cell_Å": ["0.0000 0.0000 -2.9061", "3.8027 -6.5865 0.0000", "-7.6055 0.0000 0.0000"], "supercell_matrix": [[0, 2, 1], [0, 1, -1], [-4, -1, 0]], "nearest_image_Å": 13.2, "means_over_directions_in_r²SCAN": {"optical_permittivity": 4.02, "static_permittivity": 7.75, "mean_longitudinal_optical_phonon_meV": 130}, "masses_of_one_band_and_valley_in_HSE06": {"electron": {"density_of_states": 0.71, "harmonic_mean": 0.47}, "hole": {"density_of_states": 1.0, "harmonic_mean": 0.96}}}, "notes_on_the_results": {"notes_with_values_in_HSE06_unless_they_name_another_method": ["Ge_Si–Ti_Si(-2) is never the lowest charge (a negative U), by at least 0.31 eV: -1 and -3 are equal at 5.01 eV from the valence band's edge.", "In r²SCAN the search's lowest Ge_Si–Ti_Si(-2) had a net spin of 0 μB, but that method's values here are at HSE06's spin.", "In the search for starts this pair at -1 lay above its separated parts at every Fermi level, so there it isn't bound, and would last only while they can't move."]}, "run_times": ["HSE06 relaxation and search for lower electronic states in our DFT code, 3 runs (168 atoms): 25 to 31 s each on one H100.", "HSE06 in our DFT code: both charges' relaxations, the points of both curves, and the searches for lower electronic states (168 atoms): 217 s on one H100.", "HSE06 relaxation of the perfect supercell, and band edges in the primitive cell, in our DFT code (168 atoms): 27 s on one H200.", "HSE06 electron–phonon couplings with the band edges in our DFT code (168 atoms): 138 s on one H100.", "DD-r²SCAN in our DFT code: both charges' relaxations, the points of both curves, and the searches for lower electronic states (168 atoms): 272 s on one H100.", "DD-r²SCAN relaxation of the perfect supercell, and band edges in the primitive cell, in our DFT code (168 atoms): 17 s on one H200.", "HISS in our DFT code: both charges' relaxations, the points of both curves, and the searches for lower electronic states (168 atoms): 308 s on one H100.", "HISS relaxation of the perfect supercell, and band edges in the primitive cell, in our DFT code (168 atoms): 37 s on one H200.", "r²SCAN in our DFT code: both charges' relaxations, the points of both curves, and the searches for lower electronic states (168 atoms): 780 s on 32 vCPUs (AMD EPYC 9755).", "r²SCAN relaxation of the perfect supercell, and band edges in the primitive cell, in our DFT code (168 atoms): 12 s on 32 vCPUs (AMD EPYC)."]}